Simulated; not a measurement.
{"formula": "HfZr5Ru4", "space_group": "P4/mmm", "property": "Mössbauer parameters", "of": {"nucleus": "99Ru"}, "method": {"name": "r²SCAN", "program": "dft", "known_error": "In our tests its isomer shifts missed 11 measured ones by 0.06 mm/s on average, of a range of 1.9."}, "notes": ["The parameters are for atoms at rest. Velocities are for the γ ray of 89.4 keV. The coupling is eQVzz, for the excited level's tabulated quadrupole moment Q of +231 mb (Stone, IAEA, INDC(NDS)-0833, 2021). A site's number counts its element's sites in the structure's order.", "The isomer shift is against Ru metal, from the density at the nucleus by a straight line that is fitted to the measured shifts of 11 sites. Four of those are complex ions, which we calculated in salts of our own choice. We haven't compared this nucleus's calculated couplings with measured ones.", "Spin–orbit coupling is left out, which can move the gradients at and beside Hf. In our tests it moved some heavy elements' by next to nothing, and Bi's in Bi₂Se₃ by over half."], "caution": "Some of these results are doubtful; see the notes after them.", "structure": {"cell": {"a": 3.263, "c": 17.227}, "sites": [["Hf", "1a", 0, 0, 0], ["Zr", "1d", 0.5, 0.5, 0.5], ["Zr", "2h", 0.5, 0.5, 0.1216], ["Zr", "2h", 0.5, 0.5, 0.3103], ["Ru", "2g", 0, 0, 0.2169], ["Ru", "2g", 0, 0, 0.4055]], "relaxed_in": "r²SCAN", "starting_structure": "a calculated one from the Alexandria database"}, "values": {"sites": {"Ru1": {"isomer_shift_mm_per_s": -0.04, "quadrupole_coupling_mm_per_s": -0.02, "Vzz_1e21_V_per_m2": -0.23, "asymmetry": 0, "Vzz_axis": "along c"}, "Ru2": {"isomer_shift_mm_per_s": -0.05, "quadrupole_coupling_mm_per_s": -0.03}}, "mean_isomer_shift_mm_per_s": -0.05}, "ground_state": {"method": "r²SCAN", "program": "dft", "energy_above_hull_meV_per_atom": 46, "magnetic_order": "none"}, "notes_on_the_results": {"notes": ["At Ru2, a coarser mesh of k-points changes the quadrupole coupling by 0.01 mm/s.", "So its gradient, in 10²¹ V/m², isn't given as a value: Vzz = −0.33 along c and η = 0.", "By Löwdin's projections, Ru1's d orbitals hold 7.43 electrons, and dxy + dx²−y² − (dxz + dyz)/2 − dz² is 0.00, with z along the axis of Vzz; Ru2's d orbitals hold 7.43 electrons, and dxy + dx²−y² − (dxz + dyz)/2 − dz² is −0.01, with z along the axis of Vzz. These counts move charge from anions to cations, so they compare only between sites with like neighbours, and to about 0.03 electron. A positive imbalance makes Vzz more positive, but uneven p orbitals, which aren't counted, often outweigh it."]}, "run_times": {"this_property": ["r²SCAN single point with electric field gradients (10 atoms, 2,166 k-points): 12 s on 16 vCPUs (AMD EPYC).", "r²SCAN single point with electric field gradients (10 atoms, 1,024 k-points): 28 s on 4 vCPUs (AMD EPYC).", "r²SCAN single point (10 atoms, 484 k-points): 20 s on 4 vCPUs (AMD EPYC).", "Together these used 6.4 vCPU-minutes."]}}